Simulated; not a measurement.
{"formula": "Ba8Ag2Au", "space_group": "C2/m", "property": "Bader charges", "method": {"name": "r²SCAN, with Bader's analysis of the density", "program": "our DFT code", "known_error": "In our tests on over 100 crystals, our DFT code's and VASP's mean charges of an element differed by 0.01 e in the median, and by about 0.3 e at most, in perchlorates, where our DFT code's match a calculation with all the electrons."}, "notes": ["Sites are numbered by element in the order of the structure's list, and are given only where an element's atoms differ by 0.05 e or more.", "A Bader charge is not an oxidation state: in a salt it's usually smaller, and in an alloy it also counts how the atoms share the space.", "Our own script averages the atoms' charges, and gives any maximum of the density on a bond between two like atoms of a non-metal or metalloid to those atoms.", "The values leave out spin–orbit coupling.", "The remaining notes are on the crystal's structure and ground state.", "r²SCAN can give a metal moments that are too large, or that the real one lacks, and can choose the wrong order."], "caution": "Some of these results are doubtful; see the notes after them.", "structure": {"cell": {"a": 14.754, "b": 10.092, "c": 8.113, "beta": 108.33}, "sites": [["Ba", "4i", 0.126, 0, 0.7376], ["Ba", "4i", 0.4219, 0, 0.2343], ["Ba", "8j", 0.1491, 0.2131, 0.2414], ["Ag", "4i", 0.3077, 0, 0.5362], ["Au", "2a", 0, 0, 0]], "relaxed_in": "r²SCAN", "starting_structure": "a calculated one from the Alexandria database"}, "values": {"mean_charges_e": null}, "ground_state": {"method": "r²SCAN", "program": "our DFT code", "energy_above_hull_meV_per_atom": 28, "magnetic_order": "ferromagnetic", "kind_of_order_is_decided_in_this_method": false}, "notes_on_the_results": {"notes": ["A run for this analysis departs from the ground state's: a moment differs by 0.56 μB. So one of the two isn't converged, or they are in different states. For that reason its figures, which follow, don't count as the crystal's values.", "Bader charges, in e, as each element's mean: Ba +0.69, Ag −1.78 and Au −1.98.", "Where an element's atoms differ, their charges by site are: Ba1 +0.57, Ba2 +0.62 and Ba3 +0.79.", "The atoms' regions have mean volumes, in Å³, of: Ba 50.3, Ag 57.4 and Au 55.9.", "The remaining notes are on the crystal's structure and ground state.", "The magnetic order is undecided, since the lowest states are too close to rank with confidence."]}, "run_times": {"this_property": ["Our DFT code, r²SCAN single point with Bader charges (11 atoms, 175 k-points, spin-polarised): 17 min on 16 vCPUs (Intel Xeon)."]}}